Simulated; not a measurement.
{"formula": "Ti2Co2Ir2GaAl", "space_group": "P-4m2", "property": "magnetic moments under pressure", "method": {"name": "r²SCAN, from cells of slightly less and more volume with the shape and atoms relaxed, at 0 K", "program": "dft", "known_error": "In our tests of r²SCAN on three strongly magnetic metals, the net moment's fall with pressure was within 12% of the measured one in two of them, but three times too small in YFe₂, and in 29 crystals whose d ln m/d ln V was 1 or more, another meta-GGA found no magnetic order in half, and typically differed by a factor of two in the rest."}, "notes": ["The values leave out spin–orbit coupling.", "The remaining notes are on the crystal's structure and ground state.", "r²SCAN can give a metal moments that are too large, or that the real one lacks, and can choose the wrong order."], "structure": {"cell": {"a": 4.235, "c": 6.01}, "sites": [["Ti", "1a", 0, 0, 0], ["Ti", "1c", 0.5, 0.5, 0.5], ["Co", "2g", 0, 0.5, 0.2502], ["Ir", "2g", 0, 0.5, 0.7467], ["Ga", "1b", 0.5, 0.5, 0], ["Al", "1d", 0, 0, 0.5]], "relaxed_in": "r²SCAN", "starting_structure": "a calculated one from the Open Quantum Materials Database"}, "values": {"log_moment_slope_with_log_volume": 1.18, "hydrostatic_bulk_modulus_GPa": 209}, "ground_state": {"method": "r²SCAN", "program": "dft", "energy_above_hull_meV_per_atom": 0, "magnetic_order": "antiferromagnetic"}, "notes_on_the_results": {"notes": ["With 2% less and more volume (steps of 0.02 in ln V), and the shape and atoms relaxed, in the same magnetic order, the pressure changes by +4.37 and −4.00 GPa, which is a bulk modulus of 209 GPa. Each 1% of volume changes a by 0.33% and c by 0.33%.", "The integral of the spin density's size, which is 0.46 μB per atom, changes by −2.35% when squeezed and by +2.35% when stretched, so d ln m/d ln V is 1.18."]}, "run_times": {"this_property": ["r²SCAN relaxation in a fixed cell, 5 runs (8 atoms, 810 k-points, spin-polarised): from 23 s (2 steps) to 51 s (3 steps) on 16 vCPUs, summing to 3.0 min."]}}